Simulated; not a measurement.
{"material": "amorphous B₀.₈Si₀.₂O₁.₆ on monolayer MoS₂", "family": "amorphous insulators on monolayer channels", "design": {"channel": "MoS2", "host": "B", "guest": "Si", "share": 0.2, "nitrogen": 0}, "what": "one cell of amorphous B₀.₈Si₀.₂O₁.₆", "formula": "B40O80Si10", "method": "Quenched from the melt with the learned potential PET-MAD, which also gave the vibrations, and relaxed with its cell in r²SCAN (our DFT code). The gap with vibrations is from one snapshot, so its difference from the gap at rest is noisy. A gap is at Γ. It passes over one filled level for every 20 anions, and up to as many empty ones that are spread over fewer than ten atoms. The optical permittivity is from r²SCAN in VASP.", "check_against_measurements": {"summary": "This method failed its check, against 20 barriers for holes by photoemission on MoS₂ and WS₂ of one or more layers. A change of insulator was 1.31 eV off (root mean square), where 0.5 was allowed and predicting no change gives 1.28. The values were 1.0 eV off, and the worst, one each of TiO₂ and ZnO, 2.5 eV. Three changes of channel on silica were 0.95 eV off, against 0.57. Six conduction edges by internal photoemission were from 0.4 eV too low to 1.4 eV too high. These figures are from before hydrogen was tethered to the anions in the melt. The channel's gap, which the barrier for electrons subtracts, is unchecked, as are the density, the permittivity and the bonds.", "properties": {}}, "caveats": ["By our own rule, a cell is partly crystallised if its cations' strongest Bragg peak is over half a perfect crystal's. Glassy ones have 0.15 to 0.4 of it, and some lie between.", "The hybrid's gaps of these glasses can miss those of real films by about 2 eV either way. Silica's is 9.9 eV against a measured 8.9 (Afanas'ev and Stesmans, 2000)."], "quench_ps": 13.8, "partly_crystallised": false, "density_g_cm3": 1.716, "optical_permittivity_zz": 1.996, "gap_ev": {"r2scan": 6.476, "hse06": 7.5, "dielectric_dependent_pbe0": 10.709, "dielectric_dependent_pbe0_with_vibrations": 10.37}, "cations": {"B": {"anions_around": 2.925, "median_bond_angstrom": 1.364}, "Si": {"anions_around": 4.0, "median_bond_angstrom": 1.618}}, "largest_force_left_ev_angstrom": 0.069, "structure_from_learned_potential": {"lattice_angstrom": [[12.293, 0.0, 0.0], [0.0, 12.293, 0.0], [0.0, 0.0, 12.293]], "sites_fractional": [["O", 0.5868, 0.704, 0.6945], ["B", 0.8984, 0.796, 0.3739], ["B", 0.3895, 0.9262, 0.2513], ["O", 0.8675, 0.9245, 0.7317], ["O", 0.211, 0.0857, 0.1255], ["O", 0.2916, 0.9752, 0.2638], ["O", 0.7536, 0.3048, 0.3375], ["O", 0.0542, 0.077, 0.0115], ["B", 0.7246, 0.6199, 0.2559], ["O", 0.5992, 0.9995, 0.372], ["B", 0.2269, 0.7815, 0.5354], ["O", 0.8103, 0.5961, 0.1893], ["O", 0.9351, 0.4198, 0.6638], ["Si", 0.0741, 0.0824, 0.5785], ["O", 0.1631, 0.0035, 0.6325], ["O", 0.7488, 0.8782, 0.016], ["O", 0.6445, 0.1573, 0.2767], ["O", 0.09, 0.3678, 0.4223], ["B", 0.5166, 0.9385, 0.4098], ["O", 0.026, 0.9926, 0.8202], ["O", 0.4522, 0.6925, 0.1433], ["O", 0.3511, 0.0276, 0.635], ["Si", 0.8725, 0.5227, 0.1003], ["O", 0.8764, 0.3963, 0.1371], ["O", 0.4237, 0.4199, 0.9532], ["B", 0.0966, 0.5331, 0.1025], ["O", 0.0476, 0.0367, 0.4563], ["O", 0.5407, 0.8165, 0.9911], ["B", 0.22, 0.6209, 0.8787], ["B", 0.2261, 0.8091, 0.958], ["B", 0.6569, 0.0492, 0.2907], ["Si", 0.6517, 0.4734, 0.7426], ["O", 0.7311, 0.4857, 0.6396], ["O", 0.8356, 0.2781, 0.9861], ["B", 0.8612, 0.2964, 0.8811], ["O", 0.7988, 0.9627, 0.5526], ["B", 0.5097, 0.6262, 0.6891], ["B", 0.1183, 0.3437, 0.1232], ["O", 0.1108, 0.3532, 0.2339], ["B", 0.5497, 0.0174, 0.8197], ["O", 0.439, 0.8927, 0.3457], ["O", 0.1603, 0.8987, 0.9665], ["B", 0.9535, 0.9963, 0.7373], ["B", 0.2637, 0.9613, 0.6218], ["B", 0.1745, 0.4476, 0.8025], ["O", 0.104, 0.3857, 0.747], ["O", 0.2799, 0.8535, 0.6015], ["Si", 0.4793, 0.0141, 0.6108], ["O", 0.646, 0.24, 0.4855], ["B", 0.6619, 0.7785, 0.7248], ["O", 0.8746, 0.8907, 0.1606], ["O", 0.7365, 0.607, 0.3656], ["O", 0.9674, 0.0697, 0.6539], ["B", 0.0979, 0.7734, 0.3817], ["O", 0.4356, 0.9064, 0.1534], ["B", 0.5098, 0.4468, 0.0084], ["Si", 0.4274, 0.5201, 0.3826], ["B", 0.2042, 0.0241, 0.2163], ["B", 0.708, 0.258, 0.7497], ["B", 0.1008, 0.0715, 0.3652], ["O", 0.1577, 0.7034, 0.3196], ["B", 0.7398, 0.2863, 0.4468], ["O", 0.5924, 0.4674, 0.0597], ["O", 0.1069, 0.0116, 0.2723], ["O", 0.8145, 0.3262, 0.5191], ["O", 0.5593, 0.0584, 0.9092], ["O", 0.6792, 0.1856, 0.6709], ["O", 0.7026, 0.6749, 0.9845], ["O", 0.5388, 0.9728, 0.7233], ["B", 0.9924, 0.3876, 0.7519], ["B", 0.372, 0.6502, 0.553], ["O", 0.7279, 0.9922, 0.2272], ["O", 0.6948, 0.5492, 0.8395], ["O", 0.2878, 0.2969, 0.4719], ["O", 0.4554, 0.3989, 0.4366], ["B", 0.6165, 0.1894, 0.578], ["O", 0.4059, 0.654, 0.6577], ["O", 0.5311, 0.5198, 0.7123], ["O", 0.2713, 0.4053, 0.8408], ["O", 0.5215, 0.1321, 0.5761], ["O", 0.9942, 0.5728, 0.0913], ["O", 0.1133, 0.208, 0.5682], ["O", 0.3261, 0.8035, 0.0045], ["O", 0.1696, 0.5913, 0.1638], ["O", 0.8317, 0.1134, 0.4193], ["B", 0.8264, 0.6159, 0.4323], ["O", 0.8036, 0.2419, 0.8015], ["Si", 0.1605, 0.2627, 0.4578], ["O", 0.1253, 0.4343, 0.0578], ["B", 0.8532, 0.8888, 0.0523], ["B", 0.1257, 0.1357, 0.0724], ["O", 0.3006, 0.4705, 0.3735], ["O", 0.0021, 0.8142, 0.3427], ["B", 0.3443, 0.3801, 0.4291], ["O", 0.8674, 0.5315, 0.4901], ["O", 0.1515, 0.556, 0.8199], ["O", 0.8182, 0.5233, 0.9809], ["O", 0.642, 0.3462, 0.7733], ["O", 0.2685, 0.6798, 0.525], ["Si", 0.0455, 0.9617, 0.9472], ["B", 0.7992, 0.9025, 0.6477], ["B", 0.7235, 0.2339, 0.2571], ["O", 0.948, 0.358, 0.8499], ["B", 0.0931, 0.4184, 0.3232], ["O", 0.4408, 0.6147, 0.4723], ["B", 0.3356, 0.4691, 0.9034], ["B", 0.8275, 0.3054, 0.0932], ["B", 0.8205, 0.0403, 0.4871], ["O", 0.7692, 0.2364, 0.1562], ["O", 0.9394, 0.8937, 0.9825], ["O", 0.6736, 0.8165, 0.8271], ["Si", 0.4391, 0.8035, 0.0719], ["B", 0.8042, 0.9147, 0.2428], ["O", 0.7276, 0.8193, 0.6451], ["O", 0.5066, 0.9236, 0.5205], ["B", 0.5239, 0.6379, 0.2085], ["O", 0.187, 0.724, 0.8973], ["Si", 0.8383, 0.4399, 0.5779], ["O", 0.4841, 0.5541, 0.2718], ["O", 0.1371, 0.8126, 0.4782], ["O", 0.8797, 0.712, 0.4442], ["B", 0.1343, 0.6084, 0.2689], ["Si", 0.6655, 0.7973, 0.9564], ["O", 0.1579, 0.1678, 0.3657], ["O", 0.0752, 0.5286, 0.3209], ["O", 0.8137, 0.8594, 0.3392], ["B", 0.7357, 0.5812, 0.9367], ["O", 0.6314, 0.6634, 0.212], ["O", 0.1156, 0.2458, 0.0727], ["O", 0.3156, 0.5772, 0.92]]}, "structure_after_r2scan": {"lattice_angstrom": [[12.181, 0.044, -0.089], [0.044, 12.765, 0.085], [-0.089, 0.085, 12.404]], "sites_fractional": [["O", 0.622, 0.6904, 0.7119], ["B", 0.9294, 0.7812, 0.3576], ["B", 0.391, 0.9553, 0.2333], ["O", 0.8696, 0.9202, 0.7313], ["O", 0.1705, 0.1097, 0.1049], ["O", 0.3101, 0.0042, 0.1756], ["O", 0.7807, 0.3076, 0.3419], ["O", 0.0134, 0.0597, 0.0026], ["B", 0.7229, 0.6215, 0.2851], ["O", 0.6169, 0.9763, 0.3071], ["B", 0.2838, 0.7867, 0.4816], ["O", 0.8075, 0.594, 0.2203], ["O", 0.9293, 0.4343, 0.6875], ["Si", 0.0926, 0.0489, 0.5588], ["O", 0.1856, 0.9672, 0.6019], ["O", 0.7438, 0.8282, 0.015], ["O", 0.6956, 0.1438, 0.3083], ["O", 0.0895, 0.3283, 0.4198], ["B", 0.5294, 0.9874, 0.373], ["O", 0.0384, 0.9712, 0.8148], ["O", 0.4567, 0.6758, 0.1409], ["O", 0.3585, 0.0423, 0.5831], ["Si", 0.8502, 0.5356, 0.1139], ["O", 0.8377, 0.4112, 0.1312], ["O", 0.4298, 0.4407, 0.9629], ["B", 0.0733, 0.506, 0.1127], ["O", 0.0629, 0.0159, 0.4347], ["O", 0.5249, 0.8255, 0.0053], ["B", 0.2051, 0.625, 0.9156], ["B", 0.2132, 0.809, 0.9864], ["B", 0.7014, 0.0413, 0.2819], ["Si", 0.6321, 0.4622, 0.7615], ["O", 0.7171, 0.4753, 0.665], ["O", 0.7809, 0.2994, 0.9875], ["B", 0.8256, 0.3187, 0.8905], ["O", 0.7809, 0.99, 0.5703], ["B", 0.5303, 0.6334, 0.6941], ["B", 0.0579, 0.32, 0.1234], ["O", 0.0574, 0.3183, 0.2339], ["B", 0.5751, 0.0513, 0.7816], ["O", 0.4245, 0.9926, 0.3316], ["O", 0.1479, 0.897, 0.9882], ["B", 0.9675, 0.9733, 0.73], ["B", 0.2924, 0.9572, 0.5739], ["B", 0.1572, 0.4563, 0.8467], ["O", 0.0858, 0.3961, 0.7936], ["O", 0.3335, 0.8639, 0.5397], ["Si", 0.489, 0.0571, 0.5758], ["O", 0.6593, 0.2771, 0.4846], ["B", 0.6585, 0.7893, 0.7306], ["O", 0.8825, 0.8652, 0.1423], ["O", 0.7408, 0.622, 0.3942], ["O", 0.9901, 0.0288, 0.6373], ["B", 0.1274, 0.7456, 0.3572], ["O", 0.4411, 0.8683, 0.1953], ["B", 0.5104, 0.4602, 0.0288], ["Si", 0.4323, 0.4961, 0.3875], ["B", 0.2048, 0.0375, 0.1791], ["B", 0.6873, 0.2669, 0.7492], ["B", 0.1215, 0.0528, 0.3486], ["O", 0.1605, 0.6484, 0.3304], ["B", 0.7584, 0.3143, 0.4499], ["O", 0.5892, 0.4736, 0.0892], ["O", 0.1333, 0.9984, 0.2561], ["O", 0.8249, 0.3742, 0.5123], ["O", 0.6065, 0.0883, 0.8666], ["O", 0.6791, 0.204, 0.6615], ["O", 0.6325, 0.6631, 0.9392], ["O", 0.5418, 0.0113, 0.6904], ["B", 0.9731, 0.4043, 0.784], ["B", 0.4158, 0.6457, 0.5359], ["O", 0.7896, 0.0013, 0.2294], ["O", 0.6872, 0.4974, 0.8743], ["O", 0.2952, 0.2757, 0.463], ["O", 0.4607, 0.3709, 0.4122], ["B", 0.6185, 0.2237, 0.5685], ["O", 0.4439, 0.6773, 0.6366], ["O", 0.5236, 0.5325, 0.7316], ["O", 0.2619, 0.4201, 0.8721], ["O", 0.5168, 0.1787, 0.5597], ["O", 0.9795, 0.5633, 0.1055], ["O", 0.1324, 0.1699, 0.5582], ["O", 0.3127, 0.8045, 0.0369], ["O", 0.1594, 0.5461, 0.172], ["O", 0.8644, 0.1519, 0.4887], ["B", 0.8347, 0.6332, 0.4567], ["O", 0.7845, 0.2666, 0.8027], ["Si", 0.171, 0.2324, 0.4507], ["O", 0.0818, 0.4091, 0.0661], ["B", 0.849, 0.8576, 0.0378], ["B", 0.0701, 0.1329, 0.0599], ["O", 0.3015, 0.4583, 0.3955], ["O", 0.0319, 0.7896, 0.3177], ["B", 0.3478, 0.3603, 0.4251], ["O", 0.8551, 0.5738, 0.5462], ["O", 0.1294, 0.558, 0.8729], ["O", 0.7938, 0.5815, 0.006], ["O", 0.6042, 0.3385, 0.7696], ["O", 0.3314, 0.6902, 0.4782], ["Si", 0.0319, 0.9478, 0.9444], ["B", 0.7899, 0.9169, 0.6534], ["B", 0.7464, 0.2329, 0.2718], ["O", 0.9149, 0.3809, 0.875], ["B", 0.0699, 0.3792, 0.3239], ["O", 0.4723, 0.5661, 0.4887], ["B", 0.3324, 0.4844, 0.9241], ["B", 0.7927, 0.3206, 0.0942], ["B", 0.832, 0.0729, 0.5348], ["O", 0.7585, 0.2441, 0.1632], ["O", 0.9248, 0.875, 0.9598], ["O", 0.6417, 0.8369, 0.8268], ["Si", 0.433, 0.7924, 0.0922], ["B", 0.8382, 0.9052, 0.2329], ["O", 0.715, 0.8393, 0.6514], ["O", 0.5458, 0.9915, 0.4819], ["B", 0.5188, 0.6243, 0.2183], ["O", 0.1723, 0.725, 0.9313], ["Si", 0.8313, 0.4624, 0.6028], ["O", 0.4681, 0.5455, 0.2753], ["O", 0.1912, 0.8079, 0.4222], ["O", 0.912, 0.7067, 0.4352], ["B", 0.1288, 0.5613, 0.2776], ["Si", 0.6374, 0.7894, 0.9495], ["O", 0.1758, 0.1467, 0.3548], ["O", 0.0645, 0.4868, 0.3262], ["O", 0.8472, 0.8492, 0.3275], ["B", 0.703, 0.5798, 0.9418], ["O", 0.6239, 0.6523, 0.2407], ["O", 0.0296, 0.2324, 0.0669], ["O", 0.3099, 0.5881, 0.9406]]}, "run_times": ["r²SCAN and HSE06 on the channel in our DFT code, 2 runs (3 to 12 atoms): 8 to 30 s each on 16 vCPUs (AMD EPYC, Intel Xeon).", "melt, quench and vibrations of the glass with PET-MAD, 6 runs (130 atoms): 3,027 to 3,882 s each on 4 vCPUs (AMD EPYC).", "r²SCAN relaxation of the glass in our DFT code, 6 runs (130 atoms): 197 to 810 s each on 16 vCPUs (AMD EPYC, Intel Xeon).", "levels of the glass in our DFT code, once with HSE06 and twice with dielectric-dependent PBE0, 6 runs (130 atoms): 247 to 446 s each on 16 vCPUs (AMD EPYC).", "melt and quench of the film with PET-MAD, 16 runs (155 atoms): 1,628 to 8,226 s each on 4 vCPUs (AMD EPYC, Intel Xeon).", "relaxation of the sheet on the film with PET-MAD and D3, 16 runs (191 atoms): 598 to 1,290 s each on 4 vCPUs (AMD EPYC).", "r²SCAN+rVV10 relaxation of the stack in our DFT code, 16 runs (191 atoms): 66 to 151 s each on 16 vCPUs (AMD EPYC, Intel Xeon)."]}